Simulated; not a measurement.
{"formula": "PaCl5", "space_group": "C2/c", "property": "Seebeck coefficient against doping and temperature", "of": {"carriers": "electrons"}, "method": {"name": "Boltzmann equation at a constant relaxation time, on r²SCAN's bands with spin–orbit coupling and without rVV10", "program": "The DFT code and BoltzTraP2 26.3.1", "known_error": "In our only tests with gaps over 1 eV in r²SCAN, on three oxides and TiCoSb, whose gaps reach 2.2 eV, it fell short of all 14 measured coefficients, typically by a third. Our checks add no k-points between the lines that a note describes, so a value can occasionally be off by several times what they show, above all where many bands cross near an edge, as in a supercell."}, "notes": ["Each mass is that of one parabolic band with as many electrons and the same conductivity or Seebeck coefficient.", "While one sign of carrier conducts, the coefficient depends on how the relaxation time changes with energy, and not on its length. The second set of values has scattering in proportion to the density of states, which in doped crystals missed measurements by more, nearly always falling short, and sometimes had the wrong sign.", "Doping only moves the Fermi level in the static crystal's bands, which is crude at 10²¹ per cm³. Phonon drag and polarons are left out, and whether the crystal can be so doped or so heated isn't calculated.", "The remaining notes are on the crystal's structure and ground state.", "Few compounds of Pa have been made, so a missing competing phase is likelier than usual.", "Where empty 5f levels set the gap, that in r²SCAN+rVV10 can be far narrower than a hybrid functional's, and we haven't tested it against measurement.", "With spin–orbit coupling a gap in r²SCAN+rVV10 is usually too narrow, so it needn't be nearer the real one than the gap without."], "caution": "Some of these results are doubtful; see the notes after them.", "values": {"net_doping_per_cm3": [1e+18, 1e+19, 1e+20, 1e+21], "seebeck_coefficient_microvolt_per_K": {"300 K": [-790, -592, -392, -186], "600 K": [-807, -608, -409, -205], "900 K": [-820, -621, -422, -220]}, "seebeck_coefficient_with_scattering_by_density_of_states_microvolt_per_K": {"300 K": [-808, -610, -411, -202], "600 K": [-809, -610, -411, -206], "900 K": [-817, -618, -420, -216]}, "seebeck_coefficient_by_axis_microvolt_per_K": {"best conducting": {"300 K": [-791, -592, -393, -187], "600 K": [-806, -608, -409, -205], "900 K": [-819, -620, -422, -219]}, "second": {"300 K": [-750, -552, -353, null], "600 K": [-829, -631, -433, -238], "900 K": [-855, -656, -458, -259]}, "third": {"300 K": [null, null, null, null], "600 K": [null, null, null, null], "900 K": [null, null, null, null]}}, "conductivity_over_relaxation_time_1e18_per_ohm_m_s": {"300 K": [0.0013, 0.013, 0.13, 1.2], "600 K": [0.00084, 0.0084, 0.084, 0.78], "900 K": [0.00058, 0.0058, 0.058, 0.54]}, "conductivity_over_relaxation_time_by_axis_1e18_per_ohm_m_s": {"best conducting": {"300 K": [0.0037, 0.037, 0.37, 3.6], "600 K": [0.0025, 0.025, 0.25, 2.3], "900 K": [0.0017, 0.017, 0.17, 1.6]}, "second": {"300 K": [4e-05, 0.0004, 0.0039, 0.032], "600 K": [2.6e-05, 0.00026, 0.0026, 0.024], "900 K": [2e-05, 0.0002, 0.002, 0.019]}, "third": {"300 K": [null, null, null, null], "600 K": [null, null, null, null], "900 K": [null, null, null, null]}}, "fermi_level_above_the_conduction_band_bottom_eV": {"300 K": [-0.2, -0.14, -0.08, -0.02], "600 K": [-0.43, -0.31, -0.19, -0.07], "900 K": [-0.67, -0.5, -0.32, -0.13]}, "conductivity_mass_in_electron_masses": {"300 K": [22, 22, 22, 23], "600 K": [33, 33, 34, 36], "900 K": [49, 49, 49, 53]}, "seebeck_mass_in_electron_masses": {"300 K": [9.9, 9.9, 9.8, 8.5], "600 K": [5.7, 5.6, 5.6, 5.0], "900 K": [4.2, 4.2, 4.1, 3.8]}, "highest_power_factor_over_relaxation_time_1e10_W_per_m_K2_s": {"300 K": 4.2, "600 K": 3.3, "900 K": 2.6}, "doping_at_that_power_factor_per_cm3": {"300 K": 9e+20, "600 K": 1e+21, "900 K": 1e+21}, "seebeck_coefficient_at_that_power_factor_microvolt_per_K": {"300 K": -194, "600 K": -205, "900 K": -220}, "gap_of_these_bands_eV": 2.4}, "structure": {"cell": {"a": 7.883, "b": 11.307, "c": 8.41, "beta": 106.9}, "sites": [["Pa", "4e", 0, 0.0727, 0.25], ["Cl", "4e", 0, 0.2939, 0.25], ["Cl", "8f", 0.0097, 0.131, 0.9374], ["Cl", "8f", 0.1717, 0.4326, 0.6573]], "relaxed_in": "r²SCAN+rVV10", "starting_structure": "a measured one from the Crystallography Open Database"}, "ground_state": {"method": "r²SCAN+rVV10", "program": "dft", "energy_above_hull_meV_per_atom": 0, "magnetic_order": "none"}, "notes_on_the_results": {"notes": ["Those differ slightly, which adds to the error of any difference between the runs, and can by itself fail a check.", "The electrons are so heavy that they may hop rather than move in bands, which the calculation assumes.", "The bands have a gap of 2.40 eV, against a gap of 2.65 eV without spin–orbit coupling. r²SCAN puts empty f bands too low and filled ones too high, so these results would be unreliable if the narrow f bands of Pa lay near a band edge, which this calculation doesn't tell.", "Within 0.3 eV of their bottom, the conduction bands have minima at the zone-boundary point k = (0, 1, 0) (one valley), at the zone-boundary point k = (0, 1, 0.5) (one valley, 0.08 eV higher), at a point near k = (0.07, 1, 0.25) (one valley, 0.18 eV higher) and at the zone-boundary point k = (0, 1, 0.5) (one valley, 0.21 eV higher). Here k is in the reciprocal axes of the conventional cell. Valleys with a barrier of under 15 meV between them count as one. Where two bands cross, the interpolation can make the crossing look like a valley.", "The electrons are so heavy that their band is probably the f band of Pa, so these values are unreliable.", "The sums count the calculated bands' states within 1.2 eV of the band edges, with BoltzTraP2's limit on the Fermi function's argument (fd._FD_XMAX) set to 60. For the second set, our script finds the mean squared velocity at each energy in bins of 0.005 meV, on up to eight randomly shifted k-meshes.", "BoltzTraP2 interpolated the bands from 602 k-points that symmetry leaves distinct, and misses further points near the edges by about 1 meV. The crystal's lattice planes lie up to 8.0 Å apart, so each k-point near a band edge was put on a line of 16 across the zone, at right angles to those planes. As a check, the sums were repeated with lines of half as many, and with a Fourier series that is smoother from one line to the next, each time with other random shifts. That changes the given tables of Seebeck coefficients and conductivities by 5% or less, with a coefficient's size taken as at least 86 μV/K and at most 500. Any that it changes by over 5%, or doesn't give, is null, as is an axis's coefficient wherever its conductivity is. So is any mass or power factor that rests on one, or itself changes by over 10%, or whose best doping isn't settled.", "The values without an axis are for grains of all orientations side by side. In so low a symmetry the axes are the conductivity's principal ones, which are found anew at each doping and temperature. It can conduct under 5% as well along the second and along the third as it does at best, so the coefficient there is of little use.", "The highest power factor is sought among the dopings of 10¹⁷ to 10²¹ per cm³ that give the coefficient the carriers' own sign, and leave the Fermi level within 0.5 eV of the gap. At 600 and 900 K it is still rising at one of those limits."]}, "run_times": {"this_property": ["r²SCAN single point, 2 runs (12 atoms): 15 s (24 k-points) and 50 s (120 k-points) on 4 vCPUs (AMD EPYC).", "r²SCAN single point with band energies (12 atoms, 24 k-points, bands at 76 k-points): 17 s on 16 vCPUs (AMD EPYC).", "r²SCAN single point with band energies, 2 runs (12 atoms, 24 k-points): 22 s (bands at 33 k-points) and 26 s (bands at 30 k-points) on 4 vCPUs (AMD EPYC).", "r²SCAN+SOC single point with band energies, 2 runs (12 atoms, 24 k-points): 17 s (bands at 39 k-points) and 20 s (bands at 61 k-points) on 16 vCPUs (AMD EPYC).", "r²SCAN+SOC single point with band energies, 3 runs (12 atoms, 24 k-points): from 4.5 min (bands at 178 k-points) to 8.3 min (bands at 179 k-points) on 16 vCPUs (Intel Xeon), summing to 20 min.", "BoltzTraP2, band interpolation and Boltzmann transport, 3 runs (12 atoms, 27 bands): from 16 s to 19 s (both of those: 602 irreducible k-points) on 4 vCPUs (AMD EPYC), summing to 51 s.", "BoltzTraP2, band interpolation and search for valleys (12 atoms, 27 bands, 72 irreducible k-points): 2 s on 4 vCPUs (Intel Xeon).", "Together these used 5.7 vCPU-hours."]}}